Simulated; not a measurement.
{"property": "capture of carriers at a defect's level", "host": "monoclinic HfO₂", "formula": "HfO2", "space_group": "P2_1/c", "defect": "Sn on a site of Hf next to W on a site of Hf", "symbol": "Sn_Hf–W_Hf", "level": "(0/-1)", "series": ["Capture at the levels of Sn_Hf–W_Hf in monoclinic HfO₂", "Capture at the (0/-1) level of Sn_Hf in monoclinic HfO₂, alone and with a neighbouring defect", "Capture at the (0/-1) level of W_Hf in monoclinic HfO₂, alone and with a neighbouring defect"], "method": "Every value is calculated by DFT, and not measured, in our plane-wave PAW DFT code. Each is under its method's name: the screened hybrid HSE06; DD-r²SCAN, which is r²SCAN with a share of 1/ε∞ = 0.22 of unscreened exact exchange; the middle-range hybrid HISS; or plain r²SCAN, whose gap is too narrow. The cell has 144 sites, on r²SCAN's lattice, with one mean-value k-point and smooth cutoffs centred on 510 eV (HSE06 and HISS) and 540 eV (DD-r²SCAN and r²SCAN). Each charge's start came from a search of many sites, shapes and spins in r²SCAN and HSE06, on an earlier build. HSE06 relaxed those starts. To find two states that a downhill path joins, one charge's structure is then given the other charge and relaxed. Each method relaxed both states at those spins, and followed each along the line through the minima, with closed shells kept unpolarised. Lower electronic states were searched for at both minima's structures, and not at the other points. The points take a looser SCF tolerance than the default, which moved a test's energy by under 0.2 meV. Where the carrier leaves its orbital on the defect, the difference of the two curves is extended as a straight line. Levels have Kumagai and Oba's correction (Phys. Rev. B 89, 195205), and count from that method's own band edges. The ions beyond the cell are added, as a second vibration that a point charge displaces, to the relaxation energies, Huang–Rhys factors, light, barriers and cross-sections. Cross-sections follow Alkauskas, Yan and Van de Walle (Phys. Rev. B 90, 075202), on each method's anharmonic curves. All take HSE06's electron–phonon coupling with the bands within 26 meV of the edge, uncorrected for the cell's charge, and a point charge's Sommerfeld factor at HSE06's harmonic mean mass. That analysis is by our own code. There is no spin–orbit coupling, dispersion term, vibrational entropy or narrowing of the gap by vibrations.", "lab_check": {"result": "This kind missed most of the marks that were set before it was compared with measurements. Only its levels passed. The figures are HSE06's, mostly for Si, Ge and GaN, and no gate oxide or silicon nitride was checked.", "levels": "Passed in HSE06 and DD-r²SCAN, and missed in the other two. 55 of 57 were found, and missed by 0.13 eV on average (10% of the gap), and by up to 0.67. DD-r²SCAN's missed by 0.13, HISS's by 0.18 and r²SCAN's by 0.28. Differences within a host missed by 0.14 eV, which is 90% of their mean size, though those over 0.2 eV had the right sign in 93% of pairs. The only three in oxides (Ga₂O₃ and ZnO) were all about 0.4 eV too shallow (34 to 71% of their depth). HSE06's gaps of GaN and AlN are 8% too narrow, and the other hybrids' 5 to 16% too wide. Oxides' gaps may be further off.", "relaxation_energies": "Missed. 20 were too large by 0.17 eV on average (53% of the measured mean), as an offset and not a factor, and the other hybrids' were larger still. In GaN about 0.07 eV of that comes from how the measured ones are defined. Changes within a host were good to 28%, and those over 0.1 eV had the right sign in 96% of pairs. Ten phonon energies were 37% too low, largely as they leave out the ions beyond the cell.", "light": "Missed. All 16 energies were too low, by 0.45 eV on average (17%; DD-r²SCAN's missed by 12% and HISS's by 11%) and by up to 1.3 in ZnO, though changes over 0.2 eV within a host all had the right sign. Ten widths in GaN were within 11% on average, but their order was unreliable.", "cross_sections": "Missed badly. 30 of 44 got a value. The 16 that release under three times their relaxation energy were off by a median factor of 10, and by up to 10⁵. The other 14 were off by a median factor of about 6,000, and by up to 10¹⁰ or more, nearly all too low, as were all 7 at attractive centres.", "barriers": "Missed. The cross-sections' own had a value for only 11, which missed by 0.02 eV on average, or as much as their size. Of the 16 classical barriers on the curves, 8 were under 0.1 eV, and the rest were 0.12 to 2.3 eV. So a high barrier or a small cross-section here doesn't show that the real capture is slow."}, "known_error": "A random sample, of 69 levels of 25 defects, was repeated in HSE06 in a cell about twice as large, at one k-point. In gaps over 2 eV the levels moved by 0.3% of the gap on average, the relaxation energies by 1.5% of their mean and the barriers by 5% of theirs. In narrower gaps those were 1.3%, 7% and 27%, the last mostly in a few cases. Cross-sections typically moved under twofold, but at worst by over 10⁵ (in Ge). By the later, fuller set of those repeats, about one in nine distances between the minima, and one in seven Huang–Rhys factors, moved by 10% or more. Searching 26 crossings in all coordinates changed their barriers by about 20% of their mean, and lowered 5 by over 0.1 eV. In a small cell, VASP's HSE06 repeated 172 sums of the two relaxation energies to 0.3% of their mean in the wider gaps, and to 0.5% in the narrower. In one more it ended in another electronic state, and was 55% higher. A barrier that rests on an extended curve is rough. Searching 61 defects again, with three times the random moves, found a lower state at 7 of their 183 stable charges (4%).", "definitions": "Q is the mass-weighted distance along the straight line from the higher charge's minimum (x = 0) to the lower's (x = 1). A charge's relaxation energy is its energy at the other's structure above its own minimum. Its phonon energy is from the cell's curvature along Q about that minimum, and its Huang–Rhys factor counts the phonons in its relaxation. A barrier on the curves is the least classical energy at which the two states meet, with the carrier at its band's edge. Tunnelling or a crossing off the line can make a real activation energy far lower, and a repulsive centre's field adds to it. Marcus's is (released − λ)²/4λ, for the mean relaxation energy λ, where the two are within twofold. A capture is inverted if it releases more than the final charge's relaxation energy. Light's energies are vertical ones, between the level and that band's edge. They're given where they lie in the gap and both charges keep the carrier on the defect, and don't show that it glows. A width is at half height, for a Gaussian. It takes one vibration along the line for all those in the cell, and so is narrower than they would give wherever soft and stiff ones both take part. A cross-section is for direct capture by many phonons alone, into one final structure, and is the coefficient over √(3kT/m), with the density-of-states mass. It leaves out capture through excited or hydrogen-like states, other vibrations, Auger capture and light, so a real one can be far larger. The carrier is taken to be in its band, though many oxides trap holes by themselves. A host's atom between the sites, with an empty site beside it, has sometimes just swung aside by about 1 Å, with its bonds whole. A small v is a vacancy.", "notes_with_values_in_HSE06_unless_they_name_another_method": ["In this host HSE06 traps a hole with no defect, about 0.11 eV from its band's edge. So a defect binds one only by as much as its level is deeper than that.", "Some of these results are doubtful; see the notes after them."], "band_gap_eV": {"HSE06": 5.72, "DD-r²SCAN": 6.58, "HISS": 6.58, "r²SCAN": 4.59}, "level_above_valence_band_eV": {"HSE06": 4.7, "DD-r²SCAN": 5.28, "HISS": 5.48, "r²SCAN": 3.91}, "distance_between_the_minima_u½Å": {"HSE06": 2.06, "DD-r²SCAN": 2.17, "HISS": 2.23, "r²SCAN": 1.95}, "longest_move_of_an_atom_Å": {"HSE06": 0.19, "DD-r²SCAN": 0.2, "HISS": 0.21, "r²SCAN": 0.18}, "part_of_each_relaxation_energy_from_ions_beyond_the_cell_eV": 0.28, "states": [{"charge": 0, "net_spin_μB": 2, "structure_in_HSE06": "One Sn lies on a 7-fold site of Hf, with 7 O at 2.03 to 2.35 Å. One W lies on a 7-fold site of Hf, with 7 O at 2.02 to 2.19 Å. Those two atoms are 3.41 Å apart.", "relaxation_energy_eV": {"HSE06": 1.28, "DD-r²SCAN": 1.41, "HISS": 1.51, "r²SCAN": 1.11}, "phonon_energy_meV": {"HSE06": 50, "DD-r²SCAN": 50, "HISS": 51, "r²SCAN": 49}, "Huang_Rhys_factor": {"HSE06": 23.0, "DD-r²SCAN": 26.0, "HISS": 28.0, "r²SCAN": 20.0}}, {"charge": -1, "net_spin_μB": 1, "structure_in_HSE06": "One Sn lies on a 7-fold site of Hf, with 7 O at 2.06 to 2.50 Å. Those two atoms are 3.42 Å apart.", "relaxation_energy_eV": {"HSE06": 0.97, "DD-r²SCAN": 1.04, "HISS": 1.11, "r²SCAN": 0.78}, "phonon_energy_meV": {"HSE06": 40, "DD-r²SCAN": 40, "HISS": 41, "r²SCAN": 36}, "Huang_Rhys_factor": {"HSE06": 21.0, "DD-r²SCAN": 22.0, "HISS": 23.0, "r²SCAN": 17.0}}], "electron_capture": {"reaction": "Sn_Hf–W_Hf(0) + e⁻ → Sn_Hf–W_Hf(-1)", "centre": "neutral", "energy_released_eV": {"HSE06": 1.02, "DD-r²SCAN": 1.3, "HISS": 1.09, "r²SCAN": 0.68}, "barrier_rests_on_an_extended_curve_in": "HISS", "barrier_on_the_curves_eV": {"HSE06": 0.0, "DD-r²SCAN": 0.04, "HISS": 0.0, "r²SCAN": 0.01}, "Marcus's_barrier_eV": {"HSE06": 0.0, "DD-r²SCAN": 0.0, "HISS": 0.01, "r²SCAN": 0.02}, "emitted_light_eV": {"HSE06": 0.06, "DD-r²SCAN": 0.26}, "absorbed_light_that_frees_the_carrier_eV": {"HSE06": 2.3, "DD-r²SCAN": 2.71, "HISS": 2.6, "r²SCAN": 1.79}, "doubts_on_the_cross_section": "A value over 2.7e-14 cm² passes what s-wave scattering allows at 300 K, so it only shows that the capture is very fast.", "direct_multiphonon_cross_section_at_300_K_cm²": {"HSE06": 1.6e-13, "DD-r²SCAN": 7.1e-14, "HISS": 1.2e-13, "r²SCAN": 1.3e-13}, "its_range_among_the_hybrids_in_decades": 0.4, "in_HSE06": {"coupling_eV_per_u½Å": 0.1, "coupling_taken_at": "Sn_Hf–W_Hf(-1)", "Sommerfeld_factor_at_300_K": 1.0, "coefficient_at_300_K_cm³_per_s": 1.5e-06, "cross_section_cm²": {"150 K": 2.3e-13, "450 K": 1.2e-13}, "its_activation_energy_near_300_K_eV": -0.02}}, "hole_capture": {"reaction": "Sn_Hf–W_Hf(-1) + h⁺ → Sn_Hf–W_Hf(0)", "centre": "attractive", "energy_released_eV": {"HSE06": 4.7, "DD-r²SCAN": 5.28, "HISS": 5.48, "r²SCAN": 3.91}, "barrier_rests_on_an_extended_curve_in": "r²SCAN", "barrier_on_the_curves_eV": {"HSE06": "over 2.5", "DD-r²SCAN": "over 2.5", "HISS": "not found, as the level stops moving"}, "Marcus's_barrier_eV": {"HSE06": "over 2.5", "DD-r²SCAN": "over 2.5", "HISS": "over 2.5", "r²SCAN": 2.32}, "emitted_light_eV": {"HSE06": 3.42, "DD-r²SCAN": 3.87, "HISS": 3.98, "r²SCAN": 2.8}, "its_width_at_0_K_eV": {"HSE06": 0.57, "DD-r²SCAN": 0.61, "HISS": 0.63, "r²SCAN": 0.54}, "absorbed_light_that_frees_the_carrier_eV": {"HSE06": 5.66, "DD-r²SCAN": 6.32}, "doubts_on_the_cross_section": "In HSE06 the capture releases over three times its relaxation energy, where one vibration gives far too little, and other routes usually take over. An attractive centre often captures much faster through its hydrogen-like states.", "direct_multiphonon_cross_section_at_300_K_cm²": {"HSE06": "under 1e-24", "DD-r²SCAN": "under 1e-24", "r²SCAN": "under 1e-24"}, "in_HSE06": {"coupling_eV_per_u½Å": 0.0056, "coupling_taken_at": "Sn_Hf–W_Hf(0)", "Sommerfeld_factor_at_300_K": 15.0}}, "agreement_between_methods": {"the_level_lies": {"in the gap's upper half": "HSE06, DD-r²SCAN, HISS and r²SCAN"}, "the_lower_barrier_on_the_curves_is": {"the electron's": "HSE06, DD-r²SCAN and r²SCAN"}, "the_electron's_capture_is": {"inverted": "HSE06 and DD-r²SCAN", "not inverted": "HISS and r²SCAN"}, "the_hole's_capture_is": {"inverted": "HSE06, DD-r²SCAN, HISS and r²SCAN"}, "range_of_λ_among_the_hybrids_as_percent_of_its_mean": 15}, "atoms_in_HSE06": {"orbital_that_takes_the_carrier": "By Löwdin's projections at x = 0.5 and one k-point, which can make like atoms differ, it has 44% on Sn1 (mostly s), 7% on W1 (mostly d) and 5% on O6 (mostly p), and 4% on the half of the atoms that is furthest from the defect.", "bonds_and_near_distances_that_change_most_Å_from_0_to_-1": ["O9–Sn1 2.162 → 2.379", "O6–Sn1 2.117 → 2.332", "O11–Sn1 2.204 → 2.388", "O12–Sn1 2.351 → 2.502", "Hf1–O6 2.292 → 2.157", "O9–W1 2.189 → 2.112"], "columns": "atom | place at x = 0, in Å from the defect's middle | move to x = 1, in Å | moments at x = 0 and 1, in μB | Bader charges likewise", "nearest_atoms": ["Sn1 | 0.24 -1.08 -1.29 | 0.06 0.02 0.00 | 0.02 -0.36 | 2.61 2.06", "W1 | -0.24 1.08 1.29 | -0.02 0.00 0.02 | 1.52 1.47 | 2.50 2.50", "O2 | 1.95 -2.16 -1.05 | 0.09 0.00 0.01 | 0.00 -0.05 | -1.35 -1.35", "O3 | 1.37 0.41 -2.09 | 0.03 0.08 -0.02 | 0.00 -0.05 | -1.34 -1.34", "O4 | 0.97 -0.38 0.55 | 0.01 0.02 0.06 | 0.06 0.03 | -1.30 -1.30", "O5 | 0.51 0.42 3.08 | -0.01 0.01 0.03 | 0.03 0.03 | -1.32 -1.32", "O6 | -0.44 -2.48 -2.73 | -0.06 -0.12 -0.12 | 0.00 -0.08 | -1.38 -1.38", "O7 | -1.80 -0.01 2.24 | -0.01 -0.01 0.05 | 0.04 0.04 | -1.37 -1.37", "O8 | -0.84 2.55 -0.15 | 0.03 0.03 0.00 | 0.05 0.04 | -1.37 -1.37", "O9 | -1.31 0.07 -0.33 | -0.10 0.10 0.12 | 0.02 -0.03 | -1.35 -1.34", "O10 | -1.28 2.62 2.45 | -0.01 0.01 0.00 | 0.03 0.04 | -1.38 -1.38", "O11 | -0.86 -2.61 -0.14 | -0.10 -0.10 0.05 | 0.00 -0.04 | -1.39 -1.39", "O12 | -0.96 0.01 -3.00 | -0.05 0.07 -0.10 | 0.00 -0.04 | -1.39 -1.39", "Hf1 | 0.65 -4.09 -3.96 | -0.02 0.01 0.00 | 0.00 -0.01 | 2.77 2.77"]}, "curves_in_HSE06": {"columns": "x | Q in u½Å | the cell's energy in eV above its own minimum, of Sn_Hf–W_Hf(0) | of Sn_Hf–W_Hf(-1). Brackets mark a point that the curve leaves out, as one charge's electrons are changing their state there or before it, and a dash one that wasn't obtained.", "points": ["-1.25 | -2.58 | 2.634 | –", "-0.95 | -1.97 | 1.428 | (2.448)", "-0.65 | -1.35 | 0.626 | (1.605)", "-0.35 | -0.72 | 0.164 | 1.064", "0.00 | 0.00 | 0.000 | 0.685", "0.25 | 0.52 | 0.075 | 0.428", "0.50 | 1.03 | 0.282 | 0.200", "0.75 | 1.55 | 0.598 | 0.051", "1.00 | 2.06 | 0.993 | 0.000", "1.42 | 2.92 | 1.710 | 0.134", "1.89 | 3.90 | 2.533 | 0.553", "2.51 | 5.18 | 3.906 | 1.293", "3.33 | 6.86 | 6.433 | 2.874"]}, "host_crystal": {"primitive_cell_Å": ["5.1136 0.0000 -0.0068", "0.0000 5.1816 0.0000", "-0.8647 0.0000 5.2237"], "supercell_matrix": [[-1, 2, -1], [1, 2, 1], [2, -1, -1]], "nearest_image_Å": 12.4, "means_over_directions_in_r²SCAN": {"optical_permittivity": 4.55, "static_permittivity": 17.6, "mean_longitudinal_optical_phonon_meV": 83}, "masses_of_one_band_and_valley_in_HSE06": {"electron": {"density_of_states": 1.6, "harmonic_mean": 1.3}, "hole": {"density_of_states": 3.1, "harmonic_mean": 2.7}}}, "notes_on_the_results": {"notes_with_values_in_HSE06_unless_they_name_another_method": ["Sn_Hf–W_Hf(-1) is never the lowest charge (a negative U), by at least 0.19 eV: 0 and -2 are equal at 4.51 eV from the valence band's edge.", "Sn_Hf–W_Hf(-1) has opposed moments, and may be a broken-symmetry stand-in for its true spin state.", "In HSE06 and DD-r²SCAN the carrier moves to other atoms on the way to the conduction band, and the curves follow it. Its first orbital might give a lower barrier.", "In HISS the level stops moving along the line before it reaches the valence band. An excited state, which an extended curve may follow, or other motions could still take it there, so this doesn't show that holes are captured slowly.", "In HISS the carrier changes its orbital on the defect between the minima. The curves keep to one orbital, so barriers beyond that change are less sure."]}, "run_times": ["HSE06 relaxation and search for lower electronic states in our DFT code, 3 runs (144 atoms): 30 to 58 s each on one H100.", "HSE06 in our DFT code: both charges' relaxations, the points of both curves, and the searches for lower electronic states (144 atoms): 300 s on one H100.", "HSE06 relaxation of the perfect supercell, and band edges in the primitive cell, in our DFT code (144 atoms): 19 s on one H200.", "HSE06 electron–phonon couplings with the band edges in our DFT code (144 atoms): 215 s on one H100.", "DD-r²SCAN in our DFT code: both charges' relaxations, the points of both curves, and the searches for lower electronic states (144 atoms): 423 s on one H100.", "DD-r²SCAN relaxation of the perfect supercell, and band edges in the primitive cell, in our DFT code (144 atoms): 17 s on one H200.", "HISS in our DFT code: both charges' relaxations, the points of both curves, and the searches for lower electronic states (144 atoms): 474 s on one H100.", "HISS relaxation of the perfect supercell, and band edges in the primitive cell, in our DFT code (144 atoms): 49 s on one H200.", "r²SCAN in our DFT code: both charges' relaxations, the points of both curves, and the searches for lower electronic states (144 atoms): 1,739 s on 32 vCPUs (AMD EPYC 9755).", "r²SCAN relaxation of the perfect supercell, and band edges in the primitive cell, in our DFT code (144 atoms): 20 s on 32 vCPUs (AMD EPYC)."]}